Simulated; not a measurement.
{"formula": "K2ReCl4F2", "space_group": "I4/mmm", "property": "orbital make-up of the electronic states", "method": {"name": "r²SCAN+rVV10, with Löwdin's projections of the states", "program": "our DFT code", "known_error": "In our tests on 61 crystals, our DFT code and VASP agreed within 0.05 eV on a centre and 1 point on a share nine times in ten, but another choice of orbitals often changes a share by 10 to 60% of itself, and typically moves a centre by 0.1 eV, or by 0.3 for an early metal's d and 0.7 for a metal's p."}, "notes": ["Our DFT code projects the states on free atoms' orbitals, made orthogonal by Löwdin's method, and our own script averages over energy, so counts and shares are approximate.", "A shell's centre is the mean energy of the middle 80% of its filled states, over all its element's atoms, and its marks are the means around their 10% and 90% points. Its count includes its share of the bonds, so a formally empty shell has one too.", "What a shell has below the lowest energy that is counted, as in the 2s bands of N, O and F, is left out, so its count can be short.", "Energies are from the valence-band top, and states are counted down to −12 eV, or −17 for K 3p. A shell may have gaps between its marks, so its centre is a mean and needn't be a level. Weight in a distant band can pull a mark far out, and the centre too.", "The shares of the highest filled and the lowest empty state are means over any states that are degenerate with them. Those within 0.3 eV can differ, since a flatter band nearby can outweigh that state.", "The rest of the states lies in shells that aren't named, such as most elements' outer s, or in no orbital, as between the atoms. Most metals' empty p shells aren't projected on, so their neighbours' counts and shares take in part of that weight.", "These states are calculated without spin–orbit coupling, which would split Re 5d.", "The remaining notes are on the crystal's structure and ground state.", "Without a U, the gap in r²SCAN+rVV10 of a compound with moments on an open d shell can be several times too narrow.", "The magnetic orders were compared without spin–orbit coupling, which is strong on Re, and can change which is lowest.", "r²SCAN+rVV10 can choose the wrong magnetic order, or give one to a crystal that really has none."], "structure": {"cell": {"a": 6.816, "c": 8.786}, "sites": [["K", "4d", 0, 0.5, 0.25], ["Re", "2a", 0, 0, 0], ["Cl", "8h", 0.2452, 0.2452, 0], ["F", "4e", 0, 0, 0.2217]], "relaxed_in": "r²SCAN+rVV10", "starting_structure": "a calculated one, made by putting other elements into a structure from the Materials Project or the Crystallography Open Database and relaxing it with the learned potential PET-OMat"}, "values": {"filled_shells": {"K 3p": {"electrons_per_atom": 6.0, "centre_eV": -13.04, "lower_mark_eV": -13.1, "upper_mark_eV": -13.0}, "Re 5d": {"electrons_per_atom": 4.7, "centre_eV": -3.42, "lower_mark_eV": -5.9, "upper_mark_eV": -0.2}, "Cl 3p": {"electrons_per_atom": 5.5, "centre_eV": -3.39, "lower_mark_eV": -5.3, "upper_mark_eV": -2.2}, "F 2p": {"electrons_per_atom": 5.6, "centre_eV": -4.57, "lower_mark_eV": -6.2, "upper_mark_eV": -2.7}}, "shares_within_0.3_eV_of_the_valence_band_top_percent": {"Re 5d": 63, "F 2p": 19, "Cl 3p": 16, "the rest": 2}, "shares_within_0.3_eV_of_the_conduction_band_bottom_percent": {"Re 5d": 77, "Cl 3p": 19, "the rest": 4}, "shares_of_the_highest_filled_state_percent": {"Re 5d": 61, "F 2p": 19, "Cl 3p": 19, "the rest": 1}, "shares_of_the_lowest_empty_state_percent": {"Re 5d": 77, "Cl 3p": 18, "the rest": 5}}, "ground_state": {"method": "r²SCAN+rVV10", "program": "our DFT code", "energy_above_hull_meV_per_atom": 36, "magnetic_order": "antiferromagnetic"}, "notes_on_the_results": {"notes": ["The highest energy at which K 3p holds most of the states is −12.94 eV, and the next band begins 6.30 eV above that."]}, "run_times": {"this_property": ["Our DFT code, r²SCAN+rVV10 single point with density of states (18 atoms, 48 k-points, 486-point k-mesh for the density of states, spin-polarised): 78 s on 16 vCPUs (Intel Xeon)."]}}